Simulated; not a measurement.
{"formula": "CaSnS2F", "space_group": "P4/nmm", "property": "optical response and colour of a metal", "method": {"name": "r²SCAN+rVV10", "program": "dft", "known_error": "In our tests on 21 metals, its reflectance near 633 nm missed the measured one by 4 percentage points in the median, but by 19 to 28 in copper, TiN and AuAl₂, and in an earlier test by 38 in VN."}, "notes": ["The spectrum is that of independent particles, without local fields or spin–orbit coupling. The free electrons' damping isn't calculated, but taken as 0.1 eV. The transitions between bands are smeared by 0.1 eV, and their lifetimes, which would smooth peaks and dips, are left out.", "A reflectance is a flat surface's at normal incidence, and the colour is that of its mirror reflection in daylight. They and ε are means over polarisations. The film is free-standing and has that mean ε, and the sunlight is AM1.5G. The sphere is far smaller than the wavelength, and a value for a range is a mean over photon energy. The dip is the lowest clear local minimum from 390 to 750 nm, and its place is only rough.", "Local fields would change ε most for light polarised perpendicular to its layers.", "The lowest plasmon is taken as the first energy at which ε₁ rises through zero with an ε₂ under 2, or under 5 if that zero is sharp. The strongest peak of energy loss can lie far higher."], "structure": {"origin_choice": 2, "cell": {"a": 3.761, "c": 14.019}, "sites": [["Ca", "2c", 0.25, 0.25, 0.0967], ["Sn", "2c", 0.25, 0.25, 0.6426], ["S", "2c", 0.25, 0.25, 0.396], ["S", "2c", 0.25, 0.25, 0.814], ["F", "2a", 0.75, 0.25, 0]], "relaxed_in": "r²SCAN+rVV10", "starting_structure": "a calculated one from the Alexandria database"}, "values": {"unscreened_plasma_energy_of_free_electrons_eV": 4.18, "least_unscreened_plasma_energy_over_polarisations_eV": 0.12, "polarisation_of_plasmon_and_onset": "across c", "lowest_plasmon_eV": 1.84, "interband_onset_eV": 1.82, "width_of_clear_window_above_plasmon_eV": 0.0, "reflectance_percent": {"450 nm": 15, "550 nm": 16, "633 nm": 14, "650 nm": 16}, "permittivity_at_633_nm": {"ε1": 2.9, "ε2": 1.8}, "dip_in_reflectance": {"wavelength_nm": 480, "reflectance_percent": 12}, "interband_ε2": {"0.5 eV": 0.0, "0.75 eV": 0.0, "1 eV": 0.01, "1.25 eV": 0.15, "1.5 eV": 0.3, "2 eV": 1.6, "3 eV": 2.0, "5 eV": 4.8}, "colour_CIELAB": {"L*": 45, "a*": 1, "b*": -1, "C*": 1}, "sunlight_absorbed_by_an_opaque_piece_percent": 58, "daylight_through_a_10_nm_film_percent": 79, "width_of_hyperbolic_range_eV": 1.42, "absorption_of_a_small_sphere_in_water_um2_per_um3": {"400 to 700 nm": 9.6, "700 to 1350 nm": 23}, "mean_interband_ε2_from_800_to_2500_nm": 0.09}, "ground_state": {"method": "r²SCAN+rVV10", "program": "dft", "energy_above_hull_meV_per_atom": 45, "magnetic_order": "none"}, "notes_on_the_results": {"notes": ["The free electrons' plasma energy is 4.18 eV (5.1 across c and 0.1 along c). The plasmon is given for light polarised across c, where the crystal conducts best. With the transitions between bands, the lowest plasmon lies at 1.84 eV, where that polarisation's ε₁ rises through zero and ε₂, with the free electrons' part, is 1.5. By axis, the lowest plasmons are: 1.84 eV across c and none under 8 eV along c.", "Up to 8 eV, the mean ε₂ of the transitions between bands has local peaks of 2.2 at 2.2 eV, 6.0 at 3.7 eV and 8.3 at 6.6 eV. For light polarised across c, the ε₂ of the transitions between bands first reaches 1 at 1.82 eV. It is over 1 at the plasmon, so no clear window, in which it would stay under 1, opens there.", "At 633 nm, by axis, ε is 0.85 + 1.8i across c and 6.9 + 1.8i along c. Depending on the polarisation, it reflects 11% across c and 21% along c, a contrast of 10 points.", "Between 0.5 and 5 eV, a small sphere of it in water absorbs with its most prominent peak at 1.56 eV, where its cross-section for each volume is 121 μm² per μm³ and ε is −3.6 + 0.92i for the polarisation that absorbs most. The sphere's plasmon needs ε₁ near −3.5 and a small ε₂.", "From 0.3 eV, the lowest energy that is looked at, to 1.72 eV the crystal is hyperbolic: ε₁ is negative for one polarisation and positive for another, and in both larger in size than ε₂. The loss matters least at 1.03 eV, where ε is −18 + 2.4i across c and 6.6 + 0.01i along c. Its upper end is set by the negative ε₁, and just beyond it ε is −1.1 + 1.1i across c."]}, "run_times": {"this_property": ["r²SCAN+rVV10 single point with independent-particle optics (10 atoms, 288 k-points, 112 bands, k·p interpolation between the k-points): 62 s on 4 vCPUs (AMD EPYC)."]}}